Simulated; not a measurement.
{"formula": "PdAu6", "space_group": "P4/mmm", "property": "relaxed structure and formation energy", "method": {"name": "r²SCAN", "program": "dft", "known_error": "On alloys and other crystals with few anions or none in our tests, it missed measured formation enthalpies by 0.05 eV per atom and volumes by 1.5% on average. Its competing phases and elements may have used any of our builds. Put on one zero, their energies agreed within 0.13 meV per atom in nine of ten, but about one magnetic run in fifty ended in another state."}, "notes": ["A learned potential took the relaxation's first steps, and DFT finished it. No distortion of lower symmetry was looked for, except any that an order of spins or orbitals brings, so the crystal may be unstable against one.", "The values with spin–orbit coupling rest on a further run, with no atom moved. All the others leave it out.", "The hull is built from a list of measured and predicted phases of these elements, in the same method. Most of those were relaxed by a learned potential and then loosely by DFT, which in a few left the potential's cell as it was.", "In our tests the cohesive energies of 22 transition metals missed by 0.4 eV per atom on average, and a compound carries its elements' errors in proportion.", "The states at the Fermi level are averaged over about 0.1 eV.", "A label such as Au1 counts that element's sites, in the structure's order.", "The formation energy is relative to fcc Pd (ferromagnetic in r²SCAN, unlike the real metal; the moments lower that metal by about 10 meV per Pd atom) and fcc Au."], "caution": "Some of these results are doubtful; see the notes after them.", "values": {"formation_energy_eV_per_atom": -0.005, "energy_above_hull_meV_per_atom": 51, "cohesive_energy_eV_per_atom": 3.52, "band_gap_eV": 0.0, "states_at_fermi_level_per_eV_per_atom": 0.28, "unenhanced_sommerfeld_coefficient_mJ_per_K2_per_mol_of_atoms": 0.66, "density_g_per_cm3": 16.56, "volume_Å3_per_atom": 18.45, "magnetic_order": "none", "formation_energy_with_spin_orbit_eV_per_atom": -0.007, "band_gap_with_spin_orbit_eV": 0.0, "states_at_fermi_level_with_spin_orbit_per_eV_per_atom": 0.3, "dimensions_of_bonding": 3, "is_polar": false, "nearest_neighbours_Å": {"Au–Au": 2.8, "Pd–Au": 2.82}, "neighbours": {"Pd": "12 Au (4 at 2.82 and 8 at 2.89 Å) [cuboctahedron]", "Au1": "8 Au at 2.80 Å [distorted cube]", "Au2": "4 Pd at 2.82 Å and 8 Au at 2.89 Å [cuboctahedron]", "Au3": "8 Au (2 at 2.80, 4 at 2.82 and 2 at 2.89 Å) and 2 Pd at 2.89 Å"}, "shortest_distances_of_other_pairs_Å": {"Pd–Pd": 3.99}, "lowest_mixture_of_other_formulas": [{"formula": "PdAu5", "space_group": "Cmmm", "share_of_atoms": 0.571, "formation_energy_eV_per_atom": -0.064, "structure_is_from": "Alexandria"}, {"formula": "PdAu8", "space_group": "I4/mmm", "share_of_atoms": 0.429, "formation_energy_eV_per_atom": -0.044, "structure_is_from": "OQMD"}], "energy_above_that_mixture_meV_per_atom": 51}, "structure": {"cell": {"a": 3.994, "c": 8.097}, "sites": [["Pd", "1a", 0, 0, 0], ["Au", "1b", 0, 0, 0.5], ["Au", "1c", 0.5, 0.5, 0], ["Au", "4i", 0, 0.5, 0.2582]], "relaxed_in": "r²SCAN", "before_relaxation": {"source": "a calculated one from the Alexandria database", "space_group": "P4/mmm", "cell": {"a": 4.038, "c": 8.172}, "sites": [["Pd", "1a", 0, 0, 0], ["Au", "1b", 0, 0, 0.5], ["Au", "1c", 0.5, 0.5, 0], ["Au", "4i", 0, 0.5, 0.258]]}}, "notes_on_the_results": {"notes": ["Another structure of this formula, one from Alexandria in space group R-3m, lies 26 meV per atom below the crystal. That structure has a formation energy of −0.031 eV per atom and 17.2 Å³ per atom, and is listed with 7 atoms in its primitive cell. On its own mesh of k-points, that structure's gap is zero in r²SCAN.", "No lower state came from starting with parallel or opposed spins."]}, "run_times": {"relaxation_and_ground_state": ["The learned potential PET-MAD, first guess at the structure, which DFT may not use (7 atoms): 10 s on 4 vCPUs (Intel Xeon).", "r²SCAN single point, 11 runs: from 9 s (7 atoms, 64 k-points, spin-polarised) to 30 s (14 atoms, 196 k-points, spin-polarised, light settings) on 4 vCPUs (Intel Xeon), summing to 3.1 min.", "r²SCAN single point (14 atoms, 150 k-points, spin-polarised, light settings): 21 s on 16 vCPUs (Intel Xeon).", "r²SCAN relaxation (7 atoms, 294 k-points, 6 steps): 19 s on 4 vCPUs (Intel Xeon).", "r²SCAN single point with band energies (7 atoms, 384 k-points, bands at 164 k-points): 20 s on 4 vCPUs (Intel Xeon).", "r²SCAN single point with density of states (7 atoms, 144 k-points, 1,152-point k-mesh for the density of states): 20 s on 4 vCPUs (Intel Xeon).", "r²SCAN+SOC single point with density of states (7 atoms, 144 k-points, 1,152-point k-mesh for the density of states): 21 s on 16 vCPUs (Intel Xeon).", "Together these used 28 vCPU-minutes."]}}